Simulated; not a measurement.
{"material": "AuCu on Si(110)", "family": "metallic compounds on silicon and germanium", "design": {"semiconductor": "Si", "face": "(110)", "contact": "AuCu"}, "name": "AuCu on Si(110)", "semiconductor": "Si", "semiconductor_face": "(110)", "contact": "AuCu", "contact_structure": "relaxed from COD 9004223", "contact_space_group": "P4/mmm", "spin": "none, so any magnetic order is left out", "terminating_element": null, "segregated_element": null, "method": "Periodic cells of alternating semiconductor and contact, each with two interfaces and its own orientation of the contact, which takes the strain. The learned potential PET-MAD chose each cell's endings and arrangement. Our DFT code then relaxed all but the semiconductor's middle in r²SCAN (PAW, 480 eV). A barrier joins r²SCAN's Fermi level to the bulk's HSE06 band edges through the electrostatic potential in that middle, with spin–orbit coupling in the valence edge. It and the interface energy are means of the cell's two interfaces. The interface energy is against the bulk semiconductor and the strained contact, whose strain energy is the learned potential's, at the chemical potentials given, and against the pure element for any added atoms. A relaxation has settled once its forces are under 0.12 eV/Å and the next step promises under 0.03 eV, or once they are under 0.35 eV/Å and two steps have gained under 0.03 eV.", "check_against_measurements": {"summary": "This method failed its comparison with measurements on such contacts. Against published barriers of 12 compound contacts on Si and Ge, half of them sputtered nitrides and most with one reading, it was 0.30 eV off (root mean square). The difference between two contacts was 0.36 eV off, which is worse than the 0.26 eV of predicting none, and had the right sign in only 7 of 18 pairs that differ by 0.2 eV or more. Three of the nitrides, including the worst miss, had an amorphous layer at the interface, which the calculation lacks, but it fails without them too. SiGe and interface energies are unchecked. So these values are this method's, and aren't known to be a real contact's.", "properties": {}}, "notes": ["every interface is clean and at 0 K; the search lets the outer 3 to 4 Å of each crystal mix, which for a reactive metal can take up most or all of the contact, as that may be only 11 Å thick", "the search is short and can miss the lowest arrangement, and the barriers have no image lowering or band bending", "the k-mesh is shifted to leave out the zone's centre, so states at a band's very edge aren't sampled; a negative barrier means that the Fermi level lies in the band, and its size is rough", "VASP supplied the band edges' small steps from the k-mesh to the true extrema, and the spin–orbit shift"], "caution": "Some of these results are doubtful; see the notes after them.", "electron_barrier_eV": 0.62, "hole_barrier_eV": 0.5, "hse06_band_gap_eV": 1.12, "interface_energy_J_per_m2": 0.71, "values_are": "means over the cells", "cells_without_a_result": 0, "barrier_standard_error_eV": 0.07, "barrier_standard_error_is": "from the 0.14 eV by which such a contact's cells usually scatter", "chemical_potentials_against_the_elements_eV": {"Si": 0.0, "Au": -0.06, "Cu": -0.06}, "cells": [{"contact_face": "(101)", "contact_strains_percent": [1.8, -1.7], "area_angstrom2": 104.6, "formula": "Au48Cu48Si130", "electron_barrier_eV": 0.57, "hole_barrier_eV": 0.55, "interface_energy_J_per_m2": 0.67, "k_mesh": [4, 2, 1], "largest_force_eV_per_angstrom": 0.073, "relaxation_settled": true, "thickest_mixed_layer_angstrom": 0.0, "contact_atoms": 96, "contact_atoms_over_3.6_angstrom_from_the_semiconductors": 64, "structure_from_the_learned_potential": {"lattice_angstrom": [[-7.693, 5.44, 0.0], [-3.846, -10.879, 0.0], [0.686, 3.127, 38.483]], "species": ["Cu", "Cu", "Cu", "Cu", "Cu", "Au", "Au", "Cu", "Cu", "Au", "Au", "Au", "Au", "Au", "Cu", "Au", "Cu", "Au", "Cu", "Au", "Cu", "Cu", "Au", "Cu", "Cu", "Au", "Au", "Cu", "Au", "Cu", "Au", "Au", "Si", "Si", "Si", "Si", "Si", "Si", "Si", "Si", "Si", "Si", "Si", "Si", "Si", "Si", "Si", "Si", "Si", "Si", "Si", "Si", "Si", "Si", "Si", "Si", "Si", "Si", "Si", "Si", "Si", "Si", "Si", "Si", "Si", "Si", "Si", "Si", "Si", "Si", "Si", "Si", "Si", "Si", "Si", "Si", "Si", "Si", "Si", "Si", "Si", "Si", "Si", "Si", "Si", "Si", "Si", "Si", "Si", "Si", "Si", "Si", "Si", "Si", "Si", "Si", "Si", "Si", "Si", "Si", "Si", "Si", "Si", "Si", "Si", "Si", "Si", "Si", "Si", "Si", "Si", "Si", "Si", "Si", "Si", "Si", "Si", "Si", "Si", "Si", "Si", "Si", "Si", "Si", "Si", "Si", "Si", "Si", "Si", "Si", "Si", "Si", "Si", "Si", "Si", "Si", "Si", "Si", "Si", "Si", "Si", "Si", "Si", "Si", "Si", "Si", "Si", "Si", "Si", "Si", "Si", "Si", "Si", "Si", "Si", "Si", "Si", "Si", "Si", "Si", "Si", "Si", "Cu", "Cu", "Au", "Au", "Au", "Au", "Au", "Cu", "Cu", "Cu", "Cu", "Cu", "Cu", "Au", "Au", "Au", "Au", "Au", "Cu", "Au", "Au", "Au", "Cu", "Cu", "Cu", "Au", "Au", "Au", "Cu", "Cu", "Cu", "Cu", "Au", "Au", "Au", "Au", "Au", "Au", "Au", "Au", "Cu", "Cu", "Cu", "Cu", "Cu", "Cu", "Cu", "Cu", "Au", "Au", "Au", "Au", "Au", "Au", "Au", "Au", "Cu", "Cu", "Cu", "Cu", "Cu", "Cu", "Cu", "Cu"], "cartesian_positions_angstrom": [[-4.331, -4.794, -16.03], [-2.452, 0.464, -15.981], [-5.307, -7.64, -16.004], [-7.77, -0.834, -15.83], [-8.74, -3.6, -15.873], [-4.08, 2.538, -15.969], [-0.725, -1.507, -15.857], [-3.445, -2.252, -15.947], [-9.614, -6.244, -15.83], [-5.113, -0.176, -15.905], [-3.68, -9.676, -15.778], [-6.936, -5.589, -15.893], [-2.666, -6.953, -15.686], [-1.733, -4.228, -15.76], [-6.801, 1.873, -15.774], [-6.133, -2.87, -15.798], [-8.509, -2.203, -13.811], [-4.853, -6.125, -13.891], [-6.691, 3.531, -13.77], [-3.343, -0.745, -13.751], [-4.545, -3.301, -13.773], [-8.005, -6.835, -13.817], [-6.142, -8.926, -13.763], [-1.444, -2.612, -13.652], [-0.653, -0.082, -13.529], [-9.594, -4.746, -13.47], [-7.754, 0.472, -13.468], [-3.61, -8.335, -13.414], [-5.151, 1.443, -13.488], [-6.01, -1.366, -13.558], [-2.71, -4.782, -12.827], [-6.879, -4.448, -13.078], [-7.759, 4.033, -11.655], [-9.603, -2.772, -11.672], [-7.668, -1.299, -11.651], [-5.662, 2.849, -11.588], [-3.85, -1.48, -11.52], [-3.775, -6.685, -11.551], [-5.74, -8.029, -11.564], [-5.809, -2.816, -11.549], [-1.966, -2.867, -11.379], [-7.602, -6.562, -11.518], [-0.013, -0.006, -9.718], [-1.919, 1.378, -9.699], [-3.851, 0.017, -9.681], [-9.629, -4.061, -9.68], [-5.753, 1.398, -9.692], [-7.654, -0.011, -9.653], [-3.844, -5.449, -9.542], [-5.746, -4.061, -9.551], [-1.897, -4.156, -9.472], [-7.685, -5.362, -9.537], [-7.678, 4.108, -7.737], [-5.783, -8.191, -7.717], [-3.824, -1.32, -7.713], [-9.618, -2.718, -7.724], [-5.775, 2.718, -7.724], [-7.673, -1.366, -7.714], [-7.695, -6.809, -7.685], [-1.905, -2.69, -7.651], [-3.866, -6.833, -7.66], [-5.734, -2.689, -7.659], [-5.762, -4.08, -5.762], [-5.775, 1.367, -5.783], [-1.918, -4.077, -5.756], [-5.768, -9.523, -5.772], [-9.606, -4.074, -5.784], [-3.848, 0.011, -5.77], [-7.688, -5.44, -5.767], [0.01, 0.003, -5.784], [-3.843, -5.44, -5.761], [-7.693, -0.004, -5.78], [-3.846, -1.36, -3.846], [-7.693, -6.8, -3.846], [-7.693, 4.08, -3.846], [-3.846, -6.8, -3.846], [-7.693, -1.36, -3.846], [-5.77, -8.159, -3.846], [-5.77, -2.72, -3.846], [-9.616, -2.72, -3.846], [-1.923, -2.72, -3.846], [-5.77, 2.72, -3.846], [-5.77, -9.519, -1.923], [-5.77, -4.08, -1.923], [-9.616, -4.08, -1.923], [-1.923, -4.08, -1.923], [-5.77, 1.36, -1.923], [-3.846, -5.44, -1.923], [-3.846, 0.0, -1.923], [-7.693, 0.0, -1.923], [0.0, 0.0, -1.923], [-7.693, -5.44, -1.923], [-3.846, -6.8, 0.0], [-3.846, -1.36, 0.0], [-7.693, -1.36, 0.0], [-7.693, 4.08, 0.0], [-7.693, -6.8, 0.0], [-1.923, -2.72, 0.0], [-5.77, -8.159, 0.0], [-5.77, 2.72, 0.0], [-9.616, -2.72, 0.0], [-5.77, -2.72, 0.0], [-1.923, -4.08, 1.923], [-5.77, -9.519, 1.923], [-5.77, 1.36, 1.923], [-9.616, -4.08, 1.923], [-5.77, -4.08, 1.923], [0.0, 0.0, 1.923], [-3.846, -5.44, 1.923], [-7.693, -5.44, 1.923], [-7.693, 0.0, 1.923], [-3.846, 0.0, 1.923], [-7.693, 4.08, 3.846], [-3.846, -6.8, 3.846], [-7.693, -6.8, 3.846], [-7.693, -1.36, 3.846], [-3.846, -1.36, 3.846], [-9.616, -2.72, 3.846], [-1.923, -2.72, 3.846], [-5.77, -2.72, 3.846], [-5.77, 2.72, 3.846], [-5.77, -8.159, 3.846], [-9.613, -4.084, 5.762], [-1.926, -4.08, 5.779], [-5.781, -4.087, 5.764], [-5.776, 1.356, 5.783], [-5.773, -9.522, 5.76], [-7.695, -0.001, 5.785], [-0.003, -0.001, 5.767], [-3.851, -0.003, 5.77], [-7.704, -5.453, 5.778], [-3.849, -5.436, 5.77], [-5.773, -8.136, 7.662], [-9.603, -2.71, 7.672], [-7.717, 4.064, 7.683], [-5.773, -2.73, 7.688], [-3.829, -6.801, 7.69], [-3.852, -1.369, 7.69], [-7.726, -6.821, 7.709], [-7.681, -1.356, 7.726], [-5.809, 2.7, 7.726], [-1.937, -2.74, 7.722], [-11.538, -5.416, 9.562], [-5.776, -4.176, 9.544], [-1.915, 1.355, 9.547], [-9.635, -4.067, 9.577], [-3.845, 0.03, 9.583], [-7.737, -5.449, 9.624], [-3.834, -5.456, 9.629], [-5.779, 1.36, 9.696], [-7.752, -0.037, 9.709], [-1.942, -4.05, 9.702], [-5.663, -2.874, 11.445], [-5.803, -8.199, 11.462], [-7.627, 4.255, 11.567], [-3.927, -1.297, 11.503], [-9.763, -2.838, 11.581], [-3.911, -6.743, 11.605], [-7.639, -6.75, 11.591], [-1.878, -2.617, 11.622], [-7.678, -1.611, 11.645], [-5.765, 2.8, 11.655], [-6.863, 0.639, 11.851], [-4.538, -4.76, 12.998], [-10.555, -4.661, 13.064], [-2.015, 1.118, 13.271], [-4.708, 0.06, 13.461], [-9.126, 1.413, 13.594], [-7.479, -5.375, 13.594], [-8.652, -2.977, 13.658], [-5.461, -7.099, 13.593], [-3.279, -2.183, 13.611], [-4.099, 2.84, 13.704], [-6.448, 2.035, 13.796], [-7.503, -0.644, 13.803], [-2.804, -6.508, 13.872], [-5.979, -2.834, 13.872], [-0.65, -1.253, 13.952], [-9.281, -4.585, 15.811], [-2.923, -0.504, 15.743], [-4.668, 1.518, 15.8], [-4.887, -5.909, 15.85], [-6.296, 3.593, 15.906], [-5.862, -8.618, 15.824], [-5.612, -1.148, 15.86], [-3.25, -7.999, 16.01], [-7.563, -6.634, 15.908], [-3.954, -3.261, 15.862], [-7.297, 0.863, 15.962], [-8.277, -1.867, 15.98], [-4.174, -10.638, 16.029], [-2.219, -5.22, 16.046], [-1.349, -2.61, 16.047], [-6.71, -4.009, 16.005], [-6.708, -5.431, 18.187], [-2.376, -6.751, 18.26], [-3.859, 2.743, 18.126], [-3.341, -9.477, 18.238], [-4.787, 0.05, 18.082], [-0.462, -1.318, 18.248], [-5.777, -2.663, 18.134], [-1.436, -4.024, 18.3], [-5.003, -7.45, 18.046], [-8.393, -3.41, 18.136], [-2.127, 0.722, 17.99], [-9.326, -6.059, 18.113], [-3.089, -1.979, 18.01], [-6.456, 2.086, 18.151], [-4.052, -4.715, 18.083], [-7.405, -0.618, 18.16], [-4.695, -6.032, 20.306], [-8.059, -1.947, 20.37], [-5.657, -8.764, 20.28], [-9.058, -4.665, 20.403], [-2.743, -0.569, 20.248], [-6.158, 3.5, 20.384], [-3.716, -3.279, 20.297], [-7.123, 0.786, 20.397], [-3.002, -8.043, 20.476], [-6.36, -3.966, 20.368], [-0.13, 0.081, 20.488], [-7.361, -6.747, 20.369], [-1.098, -2.618, 20.549], [-4.474, 1.42, 20.39], [-2.061, -5.336, 20.541], [-5.395, -1.22, 20.374]]}, "structure_relaxed_in_r2scan": {"lattice_angstrom": [[-7.693, 5.44, 0.0], [-3.846, -10.879, 0.0], [0.686, 3.086, 38.491]], "species": ["Cu", "Cu", "Cu", "Cu", "Cu", "Au", "Au", "Cu", "Cu", "Au", "Au", "Au", "Au", "Au", "Cu", "Au", "Cu", "Au", "Cu", "Au", "Cu", "Cu", "Au", "Cu", "Cu", "Au", "Au", "Cu", "Au", "Cu", "Au", "Au", "Si", "Si", "Si", "Si", "Si", "Si", "Si", "Si", "Si", "Si", "Si", "Si", "Si", "Si", "Si", "Si", "Si", "Si", "Si", "Si", "Si", "Si", "Si", "Si", "Si", "Si", "Si", "Si", "Si", "Si", "Si", "Si", "Si", "Si", "Si", "Si", "Si", "Si", "Si", "Si", "Si", "Si", "Si", "Si", "Si", "Si", "Si", "Si", "Si", "Si", "Si", "Si", "Si", "Si", "Si", "Si", "Si", "Si", "Si", "Si", "Si", "Si", "Si", "Si", "Si", "Si", "Si", "Si", "Si", "Si", "Si", "Si", "Si", "Si", "Si", "Si", "Si", "Si", "Si", "Si", "Si", "Si", "Si", "Si", "Si", "Si", "Si", "Si", "Si", "Si", "Si", "Si", "Si", "Si", "Si", "Si", "Si", "Si", "Si", "Si", "Si", "Si", "Si", "Si", "Si", "Si", "Si", "Si", "Si", "Si", "Si", "Si", "Si", "Si", "Si", "Si", "Si", "Si", "Si", "Si", "Si", "Si", "Si", "Si", "Si", "Si", "Si", "Si", "Si", "Si", "Cu", "Cu", "Au", "Au", "Au", "Au", "Au", "Cu", "Cu", "Cu", "Cu", "Cu", "Cu", "Au", "Au", "Au", "Au", "Au", "Cu", "Au", "Au", "Au", "Cu", "Cu", "Cu", "Au", "Au", "Au", "Cu", "Cu", "Cu", "Cu", "Au", "Au", "Au", "Au", "Au", "Au", "Au", "Au", "Cu", "Cu", "Cu", "Cu", "Cu", "Cu", "Cu", "Cu", "Au", "Au", "Au", "Au", "Au", "Au", "Au", "Au", "Cu", "Cu", "Cu", "Cu", "Cu", "Cu", "Cu", "Cu"], "cartesian_positions_angstrom": [[-4.33, -4.766, -16.061], [-2.467, 0.482, -15.991], [-5.309, -7.626, -16.02], [-7.769, -0.813, -15.845], [-8.743, -3.59, -15.899], [-4.09, 2.556, -15.951], [-0.74, -1.49, -15.816], [-3.457, -2.237, -15.948], [-9.606, -6.207, -15.836], [-5.122, -0.164, -15.901], [-3.684, -9.659, -15.776], [-6.93, -5.573, -15.868], [-2.658, -6.936, -15.695], [-1.749, -4.206, -15.705], [-6.814, 1.873, -15.755], [-6.154, -2.859, -15.783], [-8.49, -2.219, -13.828], [-4.779, -6.121, -13.903], [-6.67, 3.556, -13.777], [-3.338, -0.738, -13.742], [-4.563, -3.311, -13.786], [-7.986, -6.829, -13.811], [-6.117, -8.92, -13.76], [-1.424, -2.61, -13.606], [-0.612, -0.061, -13.5], [-9.551, -4.744, -13.452], [-7.78, 0.436, -13.464], [-3.564, -8.34, -13.449], [-5.158, 1.454, -13.474], [-5.986, -1.349, -13.572], [-2.728, -4.752, -12.732], [-6.83, -4.514, -12.994], [-7.756, 4.007, -11.634], [-9.589, -2.79, -11.674], [-7.679, -1.303, -11.639], [-5.675, 2.834, -11.55], [-3.853, -1.482, -11.515], [-3.778, -6.735, -11.544], [-5.751, -8.047, -11.541], [-5.821, -2.795, -11.538], [-1.968, -2.857, -11.332], [-7.621, -6.591, -11.496], [-0.018, -0.013, -9.72], [-1.927, 1.367, -9.678], [-3.856, 0.008, -9.676], [-9.639, -4.058, -9.675], [-5.754, 1.388, -9.676], [-7.653, -0.02, -9.646], [-3.85, -5.46, -9.554], [-5.751, -4.065, -9.556], [-1.896, -4.17, -9.45], [-7.696, -5.363, -9.534], [-7.685, 4.104, -7.739], [-5.788, -8.182, -7.709], [-3.823, -1.332, -7.711], [-9.622, -2.719, -7.722], [-5.777, 2.72, -7.721], [-7.676, -1.369, -7.713], [-7.703, -6.806, -7.683], [-1.904, -2.697, -7.64], [-3.869, -6.83, -7.662], [-5.735, -2.692, -7.664], [-5.764, -4.081, -5.764], [-5.773, 1.367, -5.783], [-1.916, -4.086, -5.75], [-5.771, -9.526, -5.773], [-9.617, -4.077, -5.785], [-3.847, 0.01, -5.771], [-7.693, -5.437, -5.765], [0.004, 0.0, -5.786], [-3.848, -5.438, -5.761], [-7.686, -0.004, -5.78], [-3.846, -1.36, -3.846], [-7.693, -6.8, -3.846], [-7.693, 4.08, -3.846], [-3.846, -6.8, -3.846], [-7.693, -1.36, -3.846], [-5.77, -8.159, -3.846], [-5.77, -2.72, -3.846], [-9.616, -2.72, -3.846], [-1.923, -2.72, -3.846], [-5.77, 2.72, -3.846], [-5.77, -9.519, -1.923], [-5.77, -4.08, -1.923], [-9.616, -4.08, -1.923], [-1.923, -4.08, -1.923], [-5.77, 1.36, -1.923], [-3.846, -5.44, -1.923], [-3.846, 0.0, -1.923], [-7.693, 0.0, -1.923], [0.0, 0.0, -1.923], [-7.693, -5.44, -1.923], [-3.846, -6.8, 0.0], [-3.846, -1.36, 0.0], [-7.693, -1.36, 0.0], [-7.693, 4.08, 0.0], [-7.693, -6.8, 0.0], [-1.923, -2.72, 0.0], [-5.77, -8.159, 0.0], [-5.77, 2.72, 0.0], [-9.616, -2.72, 0.0], [-5.77, -2.72, 0.0], [-1.923, -4.08, 1.923], [-5.77, -9.519, 1.923], [-5.77, 1.36, 1.923], [-9.616, -4.08, 1.923], [-5.77, -4.08, 1.923], [0.0, 0.0, 1.923], [-3.846, -5.44, 1.923], [-7.693, -5.44, 1.923], [-7.693, 0.0, 1.923], [-3.846, 0.0, 1.923], [-7.693, 4.08, 3.846], [-3.846, -6.8, 3.846], [-7.693, -6.8, 3.846], [-7.693, -1.36, 3.846], [-3.846, -1.36, 3.846], [-9.616, -2.72, 3.846], [-1.923, -2.72, 3.846], [-5.77, -2.72, 3.846], [-5.77, 2.72, 3.846], [-5.77, -8.159, 3.846], [-9.613, -4.082, 5.763], [-1.922, -4.07, 5.785], [-5.772, -4.08, 5.771], [-5.773, 1.357, 5.781], [-5.769, -9.521, 5.764], [-7.693, 0.003, 5.781], [-0.0, -0.0, 5.77], [-3.848, -0.002, 5.771], [-7.698, -5.444, 5.776], [-3.839, -5.429, 5.771], [-5.766, -8.134, 7.667], [-9.598, -2.705, 7.669], [-7.717, 4.073, 7.688], [-5.761, -2.724, 7.697], [-3.823, -6.792, 7.695], [-3.846, -1.359, 7.699], [-7.716, -6.81, 7.711], [-7.674, -1.354, 7.718], [-5.803, 2.716, 7.714], [-1.933, -2.732, 7.731], [-11.532, -5.411, 9.567], [-5.757, -4.166, 9.557], [-1.909, 1.359, 9.548], [-9.621, -4.062, 9.571], [-3.848, 0.051, 9.583], [-7.72, -5.44, 9.628], [-3.818, -5.457, 9.642], [-5.78, 1.39, 9.684], [-7.737, -0.034, 9.688], [-1.931, -4.043, 9.71], [-5.658, -2.834, 11.442], [-5.783, -8.176, 11.447], [-7.621, 4.261, 11.569], [-3.915, -1.279, 11.492], [-9.758, -2.81, 11.554], [-3.897, -6.742, 11.615], [-7.635, -6.76, 11.578], [-1.877, -2.589, 11.607], [-7.676, -1.595, 11.617], [-5.762, 2.807, 11.654], [-6.85, 0.645, 11.838], [-4.539, -4.747, 13.019], [-10.516, -4.669, 13.016], [-1.988, 1.14, 13.266], [-4.702, 0.08, 13.439], [-9.15, 1.448, 13.587], [-7.472, -5.386, 13.589], [-8.657, -2.971, 13.643], [-5.454, -7.107, 13.61], [-3.311, -2.179, 13.618], [-4.102, 2.851, 13.726], [-6.457, 2.039, 13.797], [-7.539, -0.635, 13.793], [-2.821, -6.488, 13.904], [-5.996, -2.839, 13.872], [-0.643, -1.216, 13.962], [-9.318, -4.577, 15.786], [-2.952, -0.49, 15.722], [-4.708, 1.517, 15.805], [-4.931, -5.903, 15.856], [-6.324, 3.599, 15.908], [-5.916, -8.609, 15.821], [-5.639, -1.126, 15.86], [-3.294, -8.0, 16.026], [-7.594, -6.614, 15.926], [-3.991, -3.239, 15.877], [-7.332, 0.875, 15.944], [-8.319, -1.854, 15.965], [-4.206, -10.621, 16.06], [-2.252, -5.192, 16.079], [-1.373, -2.594, 16.049], [-6.743, -3.997, 16.022], [-6.708, -5.427, 18.206], [-2.379, -6.755, 18.279], [-3.867, 2.745, 18.135], [-3.334, -9.474, 18.269], [-4.778, 0.051, 18.09], [-0.455, -1.314, 18.275], [-5.766, -2.662, 18.152], [-1.429, -4.015, 18.318], [-5.008, -7.456, 18.042], [-8.392, -3.406, 18.13], [-2.122, 0.727, 17.98], [-9.318, -6.043, 18.105], [-3.08, -1.969, 17.998], [-6.457, 2.087, 18.145], [-4.048, -4.715, 18.075], [-7.406, -0.617, 18.144], [-4.696, -6.048, 20.294], [-8.044, -1.959, 20.365], [-5.654, -8.78, 20.286], [-9.047, -4.678, 20.42], [-2.717, -0.582, 20.24], [-6.142, 3.493, 20.379], [-3.697, -3.29, 20.294], [-7.113, 0.774, 20.388], [-2.996, -8.064, 20.511], [-6.347, -3.971, 20.396], [-0.117, 0.078, 20.524], [-7.356, -6.764, 20.39], [-1.072, -2.615, 20.585], [-4.462, 1.402, 20.403], [-2.054, -5.355, 20.552], [-5.381, -1.224, 20.388]]}}, {"contact_face": "(110)", "contact_strains_percent": [4.0, -5.8], "area_angstrom2": 83.7, "formula": "Au41Cu41Si104", "electron_barrier_eV": 0.65, "hole_barrier_eV": 0.47, "interface_energy_J_per_m2": 0.66, "k_mesh": [4, 4, 1], "largest_force_eV_per_angstrom": 0.04, "relaxation_settled": true, "thickest_mixed_layer_angstrom": 0.0, "contact_atoms": 82, "contact_atoms_over_3.6_angstrom_from_the_semiconductors": 60, "structure_from_the_learned_potential": {"lattice_angstrom": [[7.693, 0.0, 0.0], [0.0, 10.879, 0.0], [-3.718, 3.99, 39.355]], "species": ["Cu", "Cu", "Cu", "Au", "Cu", "Cu", "Au", "Cu", "Au", "Au", "Au", "Au", "Cu", "Cu", "Cu", "Cu", "Cu", "Cu", "Au", "Au", "Au", "Au", "Au", "Si", "Si", "Si", "Si", "Si", "Si", "Si", "Si", "Si", "Si", "Si", "Si", "Si", "Si", "Si", "Si", "Si", "Si", "Si", "Si", "Si", "Si", "Si", "Si", "Si", "Si", "Si", "Si", "Si", "Si", "Si", "Si", "Si", "Si", "Si", "Si", "Si", "Si", "Si", "Si", "Si", "Si", "Si", "Si", "Si", "Si", "Si", "Si", "Si", "Si", "Si", "Si", "Si", "Si", "Si", "Si", "Si", "Si", "Si", "Si", "Si", "Si", "Si", "Si", "Si", "Si", "Si", "Si", "Si", "Si", "Si", "Si", "Si", "Si", "Si", "Si", "Si", "Si", "Si", "Si", "Si", "Si", "Si", "Si", "Si", "Si", "Si", "Si", "Si", "Si", "Si", "Si", "Si", "Si", "Si", "Si", "Si", "Si", "Si", "Si", "Si", "Si", "Si", "Si", "Au", "Au", "Au", "Au", "Au", "Au", "Cu", "Cu", "Cu", "Cu", "Cu", "Au", "Au", "Au", "Au", "Cu", "Au", "Cu", "Au", "Cu", "Cu", "Cu", "Cu", "Au", "Au", "Au", "Au", "Au", "Au", "Cu", "Cu", "Cu", "Cu", "Cu", "Cu", "Au", "Au", "Au", "Au", "Au", "Au", "Cu", "Cu", "Cu", "Cu", "Cu", "Cu", "Au", "Au", "Au", "Au", "Au", "Au", "Cu", "Cu", "Cu", "Cu", "Cu", "Cu"], "cartesian_positions_angstrom": [[3.048, 0.91, -15.618], [6.88, 4.53, -15.504], [3.054, 8.107, -15.489], [5.068, 9.964, -15.543], [6.934, 8.059, -15.487], [3.095, 4.502, -15.461], [1.13, 9.946, -15.53], [6.956, 0.923, -15.481], [4.987, 2.679, -15.501], [4.968, 6.324, -15.493], [1.151, 6.242, -15.45], [1.156, 2.772, -15.398], [6.913, 9.808, -13.66], [1.129, 8.12, -13.598], [4.976, 8.128, -13.606], [4.902, 4.462, -13.583], [6.955, 2.926, -13.58], [3.087, 2.551, -13.581], [3.118, 10.102, -13.564], [6.907, 6.174, -13.22], [2.961, 6.21, -13.185], [5.255, 0.958, -13.17], [0.913, 0.885, -13.128], [1.643, 2.781, -11.655], [3.578, 4.23, -11.658], [7.475, 4.311, -11.648], [0.315, 9.544, -11.595], [6.134, 8.056, -11.576], [5.55, 2.822, -11.585], [2.21, 8.003, -11.512], [4.123, 9.386, -11.482], [1.941, 1.421, -9.696], [5.795, 1.394, -9.682], [3.888, 0.031, -9.673], [0.056, 0.029, -9.667], [3.815, 5.428, -9.614], [5.764, 6.792, -9.607], [7.653, 5.424, -9.575], [1.899, 6.763, -9.556], [1.962, 2.71, -7.71], [5.797, 2.699, -7.704], [3.829, 9.556, -7.719], [7.678, 9.548, -7.72], [5.747, 8.186, -7.707], [3.882, 4.069, -7.694], [1.905, 8.184, -7.687], [0.026, 4.05, -7.678], [5.774, 6.813, -5.782], [5.772, 1.358, -5.77], [1.928, 6.808, -5.772], [1.926, 1.362, -5.776], [-0.0, 0.001, -5.774], [0.004, 5.444, -5.774], [3.845, 0.002, -5.771], [3.855, 5.444, -5.776], [0.0, 9.519, -3.846], [0.0, 4.08, -3.846], [3.846, 9.519, -3.846], [3.846, 4.08, -3.846], [1.923, 2.72, -3.846], [1.923, 8.159, -3.846], [5.77, 2.72, -3.846], [5.77, 8.159, -3.846], [1.923, 1.36, -1.923], [1.923, 6.8, -1.923], [5.77, 1.36, -1.923], [5.77, 6.8, -1.923], [3.846, 5.44, -1.923], [3.846, 0.0, -1.923], [0.0, 5.44, -1.923], [0.0, 0.0, -1.923], [3.846, 4.08, 0.0], [3.846, 9.519, 0.0], [0.0, 4.08, 0.0], [0.0, 9.519, 0.0], [5.77, 8.159, 0.0], [5.77, 2.72, 0.0], [1.923, 8.159, 0.0], [1.923, 2.72, 0.0], [5.77, 6.8, 1.923], [5.77, 1.36, 1.923], [1.923, 6.8, 1.923], [1.923, 1.36, 1.923], [0.0, 0.0, 1.923], [0.0, 5.44, 1.923], [3.846, 0.0, 1.923], [3.846, 5.44, 1.923], [0.0, 9.519, 3.846], [0.0, 4.08, 3.846], [3.846, 9.519, 3.846], [3.846, 4.08, 3.846], [1.923, 2.72, 3.846], [1.923, 8.159, 3.846], [5.77, 2.72, 3.846], [5.77, 8.159, 3.846], [1.917, 1.348, 5.768], [1.923, 6.808, 5.778], [5.763, 1.349, 5.771], [5.77, 6.806, 5.773], [3.847, 5.433, 5.78], [3.837, -0.001, 5.771], [0.002, 5.434, 5.78], [-0.009, -0.002, 5.774], [3.856, 4.014, 7.671], [0.009, 4.022, 7.675], [5.747, 8.203, 7.675], [1.898, 8.204, 7.686], [1.934, 2.665, 7.717], [5.786, 2.664, 7.723], [3.83, 9.569, 7.727], [7.675, 9.572, 7.735], [5.703, 6.744, 9.502], [1.86, 6.746, 9.518], [3.771, 5.418, 9.533], [7.619, 5.42, 9.543], [3.9, 0.024, 9.705], [0.051, 0.011, 9.73], [1.952, 1.398, 9.732], [5.801, 1.41, 9.751], [5.981, 7.914, 11.49], [4.023, 9.324, 11.474], [2.176, 7.902, 11.511], [0.176, 9.292, 11.501], [3.693, 4.368, 11.636], [1.782, 2.905, 11.602], [7.528, 4.334, 11.634], [5.595, 2.906, 11.634], [6.688, 6.222, 13.195], [3.182, 6.263, 13.222], [1.315, 1.348, 13.388], [5.123, 1.358, 13.426], [3.219, 10.226, 13.556], [7.061, 10.233, 13.567], [1.247, 8.376, 13.618], [1.124, 4.778, 13.634], [5.082, 8.368, 13.633], [3.184, 3.212, 13.696], [6.991, 3.13, 13.724], [1.26, 6.673, 15.54], [5.096, 6.597, 15.534], [5.095, 3.186, 15.6], [1.302, 10.297, 15.628], [3.201, 8.423, 15.581], [1.263, 3.074, 15.646], [3.143, 4.886, 15.602], [5.141, 10.287, 15.634], [3.225, 1.277, 15.619], [7.062, 4.884, 15.607], [7.024, 8.425, 15.593], [7.024, 1.273, 15.63], [3.199, 3.06, 17.691], [7.034, 3.056, 17.69], [3.202, 6.675, 17.656], [7.041, 6.676, 17.65], [3.213, 10.293, 17.674], [7.058, 10.298, 17.672], [1.269, 4.879, 17.681], [5.121, 4.881, 17.676], [1.278, 8.475, 17.634], [5.126, 8.472, 17.636], [1.281, 1.239, 17.664], [5.123, 1.246, 17.649], [1.279, 3.049, 19.736], [5.128, 3.053, 19.735], [1.282, 6.691, 19.725], [5.124, 6.692, 19.73], [1.282, 10.298, 19.726], [5.129, 10.291, 19.727], [7.049, 4.88, 19.739], [3.201, 4.88, 19.74], [7.051, 8.491, 19.72], [3.201, 8.488, 19.727], [7.047, 1.229, 19.734], [3.207, 1.23, 19.727], [7.056, 3.042, 21.784], [3.218, 3.051, 21.767], [7.035, 6.708, 21.786], [3.213, 6.688, 21.808], [7.039, 10.294, 21.794], [3.206, 10.3, 21.788], [5.129, 4.886, 21.81], [1.281, 4.881, 21.782], [5.119, 8.49, 21.839], [1.28, 8.494, 21.799], [5.129, 1.224, 21.806], [1.279, 1.23, 21.797]]}, "structure_relaxed_in_r2scan": {"lattice_angstrom": [[7.693, 0.0, 0.0], [0.0, 10.879, 0.0], [-3.715, 3.988, 39.32]], "species": ["Cu", "Cu", "Cu", "Au", "Cu", "Cu", "Au", "Cu", "Au", "Au", "Au", "Au", "Cu", "Cu", "Cu", "Cu", "Cu", "Cu", "Au", "Au", "Au", "Au", "Au", "Si", "Si", "Si", "Si", "Si", "Si", "Si", "Si", "Si", "Si", "Si", "Si", "Si", "Si", "Si", "Si", "Si", "Si", "Si", "Si", "Si", "Si", "Si", "Si", "Si", "Si", "Si", "Si", "Si", "Si", "Si", "Si", "Si", "Si", "Si", "Si", "Si", "Si", "Si", "Si", "Si", "Si", "Si", "Si", "Si", "Si", "Si", "Si", "Si", "Si", "Si", "Si", "Si", "Si", "Si", "Si", "Si", "Si", "Si", "Si", "Si", "Si", "Si", "Si", "Si", "Si", "Si", "Si", "Si", "Si", "Si", "Si", "Si", "Si", "Si", "Si", "Si", "Si", "Si", "Si", "Si", "Si", "Si", "Si", "Si", "Si", "Si", "Si", "Si", "Si", "Si", "Si", "Si", "Si", "Si", "Si", "Si", "Si", "Si", "Si", "Si", "Si", "Si", "Si", "Au", "Au", "Au", "Au", "Au", "Au", "Cu", "Cu", "Cu", "Cu", "Cu", "Au", "Au", "Au", "Au", "Cu", "Au", "Cu", "Au", "Cu", "Cu", "Cu", "Cu", "Au", "Au", "Au", "Au", "Au", "Au", "Cu", "Cu", "Cu", "Cu", "Cu", "Cu", "Au", "Au", "Au", "Au", "Au", "Au", "Cu", "Cu", "Cu", "Cu", "Cu", "Cu", "Au", "Au", "Au", "Au", "Au", "Au", "Cu", "Cu", "Cu", "Cu", "Cu", "Cu"], "cartesian_positions_angstrom": [[3.053, 0.911, -15.648], [6.892, 4.53, -15.492], [3.06, 8.111, -15.457], [5.07, 9.961, -15.533], [6.938, 8.054, -15.46], [3.102, 4.494, -15.411], [1.135, 9.934, -15.515], [6.963, 0.917, -15.481], [4.993, 2.685, -15.471], [4.973, 6.318, -15.476], [1.163, 6.235, -15.417], [1.17, 2.768, -15.385], [6.925, 9.811, -13.662], [1.16, 8.135, -13.597], [4.98, 8.125, -13.614], [4.911, 4.472, -13.562], [6.983, 2.932, -13.592], [3.094, 2.497, -13.578], [3.144, 10.166, -13.549], [6.913, 6.192, -13.203], [2.966, 6.215, -13.155], [5.317, 0.965, -13.168], [0.911, 0.872, -13.096], [1.632, 2.775, -11.654], [3.55, 4.222, -11.664], [7.467, 4.309, -11.671], [0.316, 9.543, -11.585], [6.13, 8.077, -11.583], [5.537, 2.832, -11.58], [2.193, 7.982, -11.495], [4.092, 9.374, -11.47], [1.929, 1.433, -9.692], [5.785, 1.397, -9.683], [3.874, 0.035, -9.676], [0.051, 0.032, -9.663], [3.806, 5.417, -9.618], [5.753, 6.792, -9.62], [7.634, 5.409, -9.586], [1.882, 6.746, -9.543], [1.958, 2.712, -7.708], [5.792, 2.693, -7.7], [3.821, 9.556, -7.727], [7.67, 9.546, -7.726], [5.74, 8.183, -7.718], [3.88, 4.068, -7.694], [1.899, 8.182, -7.689], [0.017, 4.047, -7.684], [5.77, 6.815, -5.786], [5.768, 1.35, -5.768], [1.924, 6.807, -5.774], [1.925, 1.358, -5.776], [-0.002, -0.002, -5.777], [0.001, 5.442, -5.778], [3.842, -0.003, -5.774], [3.854, 5.444, -5.777], [0.0, 9.519, -3.846], [0.0, 4.08, -3.846], [3.846, 9.519, -3.846], [3.846, 4.08, -3.846], [1.923, 2.72, -3.846], [1.923, 8.159, -3.846], [5.77, 2.72, -3.846], [5.77, 8.159, -3.846], [1.923, 1.36, -1.923], [1.923, 6.8, -1.923], [5.77, 1.36, -1.923], [5.77, 6.8, -1.923], [3.846, 5.44, -1.923], [3.846, 0.0, -1.923], [0.0, 5.44, -1.923], [0.0, 0.0, -1.923], [3.846, 4.08, 0.0], [3.846, 9.519, 0.0], [0.0, 4.08, 0.0], [0.0, 9.519, 0.0], [5.77, 8.159, 0.0], [5.77, 2.72, 0.0], [1.923, 8.159, 0.0], [1.923, 2.72, 0.0], [5.77, 6.8, 1.923], [5.77, 1.36, 1.923], [1.923, 6.8, 1.923], [1.923, 1.36, 1.923], [0.0, 0.0, 1.923], [0.0, 5.44, 1.923], [3.846, 0.0, 1.923], [3.846, 5.44, 1.923], [0.0, 9.519, 3.846], [0.0, 4.08, 3.846], [3.846, 9.519, 3.846], [3.846, 4.08, 3.846], [1.923, 2.72, 3.846], [1.923, 8.159, 3.846], [5.77, 2.72, 3.846], [5.77, 8.159, 3.846], [1.912, 1.347, 5.768], [1.921, 6.81, 5.781], [5.761, 1.348, 5.772], [5.767, 6.808, 5.774], [3.846, 5.435, 5.782], [3.834, -0.001, 5.77], [0.0, 5.438, 5.778], [-0.012, -0.004, 5.776], [3.847, 4.013, 7.676], [0.003, 4.024, 7.672], [5.738, 8.206, 7.674], [1.893, 8.203, 7.691], [1.925, 2.664, 7.716], [5.781, 2.666, 7.723], [3.821, 9.571, 7.731], [7.667, 9.57, 7.743], [5.689, 6.747, 9.494], [1.848, 6.743, 9.523], [3.763, 5.409, 9.543], [7.606, 5.416, 9.541], [3.882, 0.027, 9.702], [0.033, 0.003, 9.736], [1.932, 1.398, 9.729], [5.787, 1.407, 9.742], [5.944, 7.925, 11.479], [3.99, 9.334, 11.461], [2.152, 7.906, 11.517], [0.148, 9.288, 11.508], [3.693, 4.357, 11.648], [1.766, 2.913, 11.588], [7.505, 4.32, 11.624], [5.593, 2.891, 11.616], [6.56, 6.155, 13.128], [3.174, 6.256, 13.202], [1.382, 1.364, 13.387], [5.176, 1.366, 13.433], [3.268, 10.259, 13.556], [7.109, 10.269, 13.576], [1.309, 8.379, 13.649], [1.082, 4.859, 13.641], [5.122, 8.378, 13.659], [3.212, 3.258, 13.718], [7.022, 3.15, 13.734], [1.274, 6.691, 15.566], [5.103, 6.598, 15.539], [5.11, 3.204, 15.583], [1.32, 10.308, 15.627], [3.217, 8.436, 15.573], [1.275, 3.09, 15.617], [3.148, 4.898, 15.611], [5.159, 10.287, 15.635], [3.238, 1.283, 15.628], [7.072, 4.9, 15.603], [7.038, 8.433, 15.584], [7.032, 1.284, 15.639], [3.211, 3.058, 17.671], [7.044, 3.06, 17.669], [3.214, 6.689, 17.666], [7.051, 6.686, 17.652], [3.222, 10.29, 17.681], [7.066, 10.296, 17.676], [1.285, 4.882, 17.666], [5.13, 4.888, 17.662], [1.287, 8.484, 17.641], [5.133, 8.474, 17.638], [1.288, 1.244, 17.648], [5.13, 1.246, 17.645], [1.283, 3.055, 19.713], [5.138, 3.061, 19.711], [1.286, 6.687, 19.727], [5.134, 6.694, 19.734], [1.291, 10.307, 19.721], [5.14, 10.293, 19.725], [7.054, 4.881, 19.724], [3.209, 4.88, 19.723], [7.059, 8.496, 19.72], [3.207, 8.488, 19.736], [7.059, 1.229, 19.73], [3.22, 1.235, 19.716], [7.057, 3.028, 21.761], [3.22, 3.054, 21.737], [7.05, 6.725, 21.778], [3.224, 6.669, 21.8], [7.049, 10.29, 21.796], [3.22, 10.311, 21.786], [5.142, 4.88, 21.795], [1.281, 4.878, 21.766], [5.122, 8.493, 21.831], [1.307, 8.498, 21.78], [5.132, 1.222, 21.785], [1.284, 1.228, 21.778]]}}, {"contact_face": "(100)", "contact_strains_percent": [-1.1, -6.6], "area_angstrom2": 83.7, "formula": "Au46Cu37Si103", "electron_barrier_eV": 0.65, "hole_barrier_eV": 0.47, "interface_energy_J_per_m2": 0.73, "k_mesh": [4, 2, 1], "largest_force_eV_per_angstrom": 0.034, "relaxation_settled": true, "thickest_mixed_layer_angstrom": 0.3, "contact_atoms": 83, "contact_atoms_over_3.6_angstrom_from_the_semiconductors": 61, "structure_from_the_learned_potential": {"lattice_angstrom": [[3.846, 5.44, 0.0], [-11.539, 5.44, 0.0], [-4.49, -1.322, 39.742]], "species": ["Au", "Au", "Au", "Au", "Au", "Au", "Au", "Au", "Au", "Cu", "Cu", "Cu", "Cu", "Cu", "Cu", "Cu", "Cu", "Cu", "Au", "Au", "Au", "Au", "Au", "Au", "Au", "Au", "Au", "Si", "Au", "Si", "Si", "Si", "Si", "Si", "Si", "Si", "Si", "Si", "Si", "Si", "Si", "Si", "Si", "Si", "Si", "Si", "Si", "Si", "Si", "Si", "Si", "Si", "Si", "Si", "Si", "Si", "Si", "Si", "Si", "Si", "Si", "Si", "Si", "Si", "Si", "Si", "Si", "Si", "Si", "Si", "Si", "Si", "Si", "Si", "Si", "Si", "Si", "Si", "Si", "Si", "Si", "Si", "Si", "Si", "Si", "Si", "Si", "Si", "Si", "Si", "Si", "Si", "Si", "Si", "Si", "Si", "Si", "Si", "Si", "Si", "Si", "Si", "Si", "Si", "Si", "Si", "Si", "Si", "Si", "Si", "Si", "Si", "Si", "Si", "Si", "Si", "Si", "Si", "Si", "Si", "Si", "Si", "Si", "Si", "Si", "Si", "Si", "Si", "Si", "Si", "Si", "Cu", "Au", "Au", "Au", "Au", "Au", "Au", "Au", "Au", "Au", "Cu", "Cu", "Cu", "Cu", "Cu", "Cu", "Cu", "Cu", "Cu", "Au", "Au", "Au", "Au", "Au", "Au", "Au", "Au", "Au", "Cu", "Cu", "Cu", "Cu", "Cu", "Cu", "Cu", "Cu", "Cu", "Au", "Au", "Au", "Au", "Au", "Au", "Au", "Au", "Au", "Cu", "Cu", "Cu", "Cu", "Cu", "Cu", "Cu", "Cu", "Cu"], "cartesian_positions_angstrom": [[-5.421, 5.87, -16.795], [-6.77, 8.936, -16.776], [-0.375, 1.164, -16.698], [-8.004, 4.683, -16.733], [-2.863, 7.096, -16.702], [0.942, 5.345, -16.664], [-9.37, 7.775, -16.673], [-1.624, 4.104, -16.595], [-4.116, 2.864, -16.617], [-7.296, 6.815, -15.308], [-10.032, 5.541, -15.289], [-4.802, 7.992, -15.25], [-0.965, 6.21, -15.147], [2.814, 4.42, -15.154], [-6.035, 3.858, -15.15], [-3.665, 5.076, -15.072], [-2.075, 1.981, -14.953], [0.213, 3.251, -14.957], [-9.36, 7.505, -13.749], [-6.733, 8.849, -13.747], [-7.974, 4.857, -13.746], [-2.867, 7.209, -13.587], [-4.106, 2.749, -13.563], [0.894, 5.408, -13.443], [-1.8, 4.498, -13.345], [-0.244, 0.656, -13.293], [-5.465, 6.221, -13.251], [-4.09, 4.637, -11.916], [-1.877, 2.41, -11.64], [-5.73, 2.846, -11.55], [-7.754, 9.643, -11.568], [-0.084, 4.103, -11.531], [-5.79, 8.116, -11.53], [-7.729, 4.058, -11.502], [1.869, 2.816, -11.5], [-3.802, 5.501, -9.714], [-1.872, 6.866, -9.657], [-9.608, 6.833, -9.615], [-5.785, 6.787, -9.598], [-7.712, 5.457, -9.609], [-0.02, 5.435, -9.593], [-1.905, 1.298, -9.587], [-11.498, 5.448, -9.582], [-3.818, 4.102, -7.772], [-1.928, 2.699, -7.699], [-5.755, 2.755, -7.715], [-5.761, 8.151, -7.674], [-7.696, 4.088, -7.691], [1.924, 2.737, -7.683], [-0.018, 4.068, -7.678], [-7.673, 9.508, -7.677], [-5.758, 6.787, -5.762], [-1.914, 6.818, -5.786], [-9.615, 6.804, -5.768], [-1.929, 1.36, -5.764], [-7.693, 5.443, -5.765], [-3.829, 5.436, -5.801], [-11.539, 5.445, -5.765], [-0.005, 5.44, -5.766], [-7.693, 4.08, -3.846], [-3.846, 4.08, -3.846], [-7.693, 9.519, -3.846], [0.0, 4.08, -3.846], [-5.77, 8.159, -3.846], [-5.77, 2.72, -3.846], [-9.616, 8.159, -3.846], [-1.923, 2.72, -3.846], [-5.77, 6.8, -1.923], [-1.923, 6.8, -1.923], [-9.616, 6.8, -1.923], [-1.923, 1.36, -1.923], [-7.693, 5.44, -1.923], [-3.846, 5.44, -1.923], [-11.539, 5.44, -1.923], [0.0, 5.44, -1.923], [-7.693, 4.08, 0.0], [-3.846, 4.08, 0.0], [-7.693, 9.519, 0.0], [0.0, 4.08, 0.0], [-5.77, 8.159, 0.0], [-5.77, 2.72, 0.0], [-9.616, 8.159, 0.0], [-1.923, 2.72, 0.0], [-5.77, 6.8, 1.923], [-1.923, 6.8, 1.923], [-9.616, 6.8, 1.923], [-1.923, 1.36, 1.923], [-7.693, 5.44, 1.923], [-3.846, 5.44, 1.923], [-11.539, 5.44, 1.923], [0.0, 5.44, 1.923], [-7.693, 4.08, 3.846], [-3.846, 4.08, 3.846], [-7.693, 9.519, 3.846], [0.0, 4.08, 3.846], [-5.77, 8.159, 3.846], [-5.77, 2.72, 3.846], [-9.616, 8.159, 3.846], [-1.923, 2.72, 3.846], [-5.763, 6.8, 5.769], [-1.932, 6.803, 5.771], [-9.624, 6.806, 5.782], [-1.928, 1.341, 5.762], [-7.697, 5.454, 5.763], [-3.845, 5.433, 5.772], [-11.54, 5.429, 5.783], [-0.015, 5.435, 5.77], [-3.834, 4.043, 7.682], [-5.796, 2.748, 7.684], [-0.032, 4.062, 7.685], [-5.752, 8.166, 7.688], [-7.686, 9.5, 7.714], [1.903, 2.728, 7.717], [-7.705, 4.124, 7.702], [-1.925, 2.665, 7.702], [-3.845, 5.437, 9.588], [-1.946, 6.788, 9.589], [-0.051, 5.418, 9.602], [-5.741, 6.806, 9.605], [-7.709, 5.533, 9.605], [-1.928, 1.249, 9.602], [-7.676, 10.831, 9.668], [-9.654, 6.829, 9.666], [-3.78, 3.933, 11.4], [-5.859, 2.851, 11.402], [-7.727, 4.258, 11.55], [-1.917, 2.517, 11.548], [-0.158, 4.108, 11.556], [-7.608, 9.403, 11.556], [1.811, 2.814, 11.555], [-5.637, 8.106, 11.564], [-2.902, 6.109, 12.17], [-7.466, 5.696, 13.516], [-2.185, 1.083, 13.514], [0.41, 2.071, 13.57], [-0.833, 5.264, 13.595], [-6.215, 10.154, 13.571], [-4.966, 6.947, 13.601], [-8.672, 8.836, 13.781], [-2.244, 8.127, 13.825], [-3.552, 4.082, 13.824], [-4.278, 9.145, 15.218], [-1.523, 3.069, 15.221], [-6.751, 7.865, 15.246], [0.947, 4.356, 15.25], [-9.291, 6.68, 15.241], [3.483, 5.545, 15.244], [-0.243, 7.278, 15.27], [-5.554, 4.927, 15.268], [-2.891, 6.101, 15.28], [-8.672, 8.83, 16.793], [-3.517, 3.976, 16.756], [-2.273, 8.233, 16.753], [0.333, 2.181, 16.815], [-6.138, 10.04, 16.807], [-4.837, 7.01, 16.772], [-0.952, 5.198, 16.792], [1.627, 6.415, 16.833], [-7.426, 5.802, 16.818], [-6.761, 7.907, 18.361], [3.512, 5.502, 18.417], [-2.897, 6.106, 18.318], [-4.198, 9.111, 18.334], [-9.324, 6.706, 18.401], [0.967, 4.307, 18.391], [-0.337, 7.334, 18.327], [-5.455, 4.887, 18.318], [-1.601, 3.109, 18.359], [-7.373, 5.763, 19.914], [-8.659, 8.809, 19.951], [-3.539, 4.01, 19.891], [-4.816, 6.989, 19.888], [-6.093, 9.995, 19.936], [0.295, 2.203, 19.947], [-0.98, 5.239, 19.913], [-2.254, 8.223, 19.87], [1.564, 6.462, 19.946], [-6.701, 7.843, 21.488], [3.477, 5.501, 21.467], [-2.916, 6.139, 21.468], [-4.126, 9.06, 21.474], [-9.296, 6.687, 21.463], [0.937, 4.338, 21.489], [-0.378, 7.384, 21.492], [-5.446, 4.877, 21.483], [-1.646, 3.145, 21.491]]}, "structure_relaxed_in_r2scan": {"lattice_angstrom": [[3.846, 5.44, 0.0], [-11.539, 5.44, 0.0], [-4.472, -1.317, 39.741]], "species": ["Au", "Au", "Au", "Au", "Au", "Au", "Au", "Au", "Au", "Cu", "Cu", "Cu", "Cu", "Cu", "Cu", "Cu", "Cu", "Cu", "Au", "Au", "Au", "Au", "Au", "Au", "Au", "Au", "Au", "Si", "Au", "Si", "Si", "Si", "Si", "Si", "Si", "Si", "Si", "Si", "Si", "Si", "Si", "Si", "Si", "Si", "Si", "Si", "Si", "Si", "Si", "Si", "Si", "Si", "Si", "Si", "Si", "Si", "Si", "Si", "Si", "Si", "Si", "Si", "Si", "Si", "Si", "Si", "Si", "Si", "Si", "Si", "Si", "Si", "Si", "Si", "Si", "Si", "Si", "Si", "Si", "Si", "Si", "Si", "Si", "Si", "Si", "Si", "Si", "Si", "Si", "Si", "Si", "Si", "Si", "Si", "Si", "Si", "Si", "Si", "Si", "Si", "Si", "Si", "Si", "Si", "Si", "Si", "Si", "Si", "Si", "Si", "Si", "Si", "Si", "Si", "Si", "Si", "Si", "Si", "Si", "Si", "Si", "Si", "Si", "Si", "Si", "Si", "Si", "Si", "Si", "Si", "Si", "Cu", "Au", "Au", "Au", "Au", "Au", "Au", "Au", "Au", "Au", "Cu", "Cu", "Cu", "Cu", "Cu", "Cu", "Cu", "Cu", "Cu", "Au", "Au", "Au", "Au", "Au", "Au", "Au", "Au", "Au", "Cu", "Cu", "Cu", "Cu", "Cu", "Cu", "Cu", "Cu", "Cu", "Au", "Au", "Au", "Au", "Au", "Au", "Au", "Au", "Au", "Cu", "Cu", "Cu", "Cu", "Cu", "Cu", "Cu", "Cu", "Cu"], "cartesian_positions_angstrom": [[-5.426, 5.825, -16.788], [-6.794, 8.939, -16.77], [-0.395, 1.18, -16.708], [-8.009, 4.652, -16.706], [-2.886, 7.074, -16.683], [0.919, 5.362, -16.642], [-9.394, 7.797, -16.657], [-1.647, 4.112, -16.559], [-4.123, 2.846, -16.606], [-7.313, 6.801, -15.319], [-10.054, 5.554, -15.304], [-4.84, 7.957, -15.253], [-0.995, 6.224, -15.129], [2.797, 4.426, -15.147], [-6.028, 3.838, -15.117], [-3.704, 5.058, -15.024], [-2.04, 1.986, -14.923], [0.198, 3.258, -14.938], [-9.373, 7.474, -13.723], [-6.755, 8.834, -13.764], [-8.008, 4.843, -13.746], [-2.893, 7.209, -13.574], [-4.073, 2.731, -13.543], [0.864, 5.414, -13.449], [-1.829, 4.545, -13.282], [-0.245, 0.597, -13.257], [-5.536, 6.248, -13.214], [-4.132, 4.687, -11.952], [-1.856, 2.385, -11.651], [-5.722, 2.846, -11.562], [-7.753, 9.626, -11.526], [-0.068, 4.099, -11.517], [-5.794, 8.136, -11.518], [-7.722, 4.06, -11.51], [1.879, 2.8, -11.481], [-3.789, 5.496, -9.719], [-1.865, 6.865, -9.662], [-9.6, 6.821, -9.604], [-5.776, 6.784, -9.591], [-7.698, 5.45, -9.611], [-0.007, 5.443, -9.598], [-1.881, 1.306, -9.575], [-11.49, 5.445, -9.547], [-3.817, 4.108, -7.775], [-1.924, 2.712, -7.697], [-5.748, 2.753, -7.719], [-5.755, 8.145, -7.674], [-7.69, 4.08, -7.699], [1.93, 2.736, -7.685], [-0.007, 4.072, -7.679], [-7.665, 9.5, -7.664], [-5.753, 6.786, -5.762], [-1.911, 6.818, -5.789], [-9.608, 6.803, -5.769], [-1.924, 1.361, -5.768], [-7.688, 5.437, -5.771], [-3.827, 5.433, -5.802], [-11.534, 5.444, -5.764], [-0.001, 5.442, -5.767], [-7.693, 4.08, -3.846], [-3.846, 4.08, -3.846], [-7.693, 9.519, -3.846], [0.0, 4.08, -3.846], [-5.77, 8.159, -3.846], [-5.77, 2.72, -3.846], [-9.616, 8.159, -3.846], [-1.923, 2.72, -3.846], [-5.77, 6.8, -1.923], [-1.923, 6.8, -1.923], [-9.616, 6.8, -1.923], [-1.923, 1.36, -1.923], [-7.693, 5.44, -1.923], [-3.846, 5.44, -1.923], [-11.539, 5.44, -1.923], [0.0, 5.44, -1.923], [-7.693, 4.08, 0.0], [-3.846, 4.08, 0.0], [-7.693, 9.519, 0.0], [0.0, 4.08, 0.0], [-5.77, 8.159, 0.0], [-5.77, 2.72, 0.0], [-9.616, 8.159, 0.0], [-1.923, 2.72, 0.0], [-5.77, 6.8, 1.923], [-1.923, 6.8, 1.923], [-9.616, 6.8, 1.923], [-1.923, 1.36, 1.923], [-7.693, 5.44, 1.923], [-3.846, 5.44, 1.923], [-11.539, 5.44, 1.923], [0.0, 5.44, 1.923], [-7.693, 4.08, 3.846], [-3.846, 4.08, 3.846], [-7.693, 9.519, 3.846], [0.0, 4.08, 3.846], [-5.77, 8.159, 3.846], [-5.77, 2.72, 3.846], [-9.616, 8.159, 3.846], [-1.923, 2.72, 3.846], [-5.761, 6.802, 5.77], [-1.931, 6.806, 5.77], [-9.624, 6.812, 5.786], [-1.925, 1.341, 5.762], [-7.697, 5.456, 5.762], [-3.845, 5.43, 5.771], [-11.537, 5.426, 5.787], [-0.015, 5.435, 5.769], [-3.828, 4.041, 7.682], [-5.799, 2.749, 7.682], [-0.03, 4.068, 7.686], [-5.749, 8.164, 7.69], [-7.68, 9.502, 7.724], [1.904, 2.734, 7.723], [-7.706, 4.13, 7.698], [-1.92, 2.663, 7.698], [-3.833, 5.419, 9.584], [-1.953, 6.808, 9.583], [-0.054, 5.428, 9.594], [-5.729, 6.796, 9.594], [-7.711, 5.545, 9.59], [-1.92, 1.242, 9.587], [-7.661, 10.829, 9.671], [-9.658, 6.843, 9.668], [-3.78, 3.925, 11.422], [-5.86, 2.856, 11.42], [-7.737, 4.264, 11.532], [-1.902, 2.522, 11.529], [-0.161, 4.126, 11.558], [-7.594, 9.393, 11.548], [1.82, 2.843, 11.543], [-5.625, 8.095, 11.557], [-2.898, 6.106, 12.179], [-7.462, 5.66, 13.522], [-2.179, 1.118, 13.515], [0.431, 2.058, 13.544], [-0.819, 5.287, 13.588], [-6.229, 10.174, 13.56], [-4.974, 6.926, 13.588], [-8.668, 8.838, 13.79], [-2.24, 8.119, 13.833], [-3.564, 4.09, 13.838], [-4.294, 9.149, 15.207], [-1.501, 3.072, 15.197], [-6.747, 7.869, 15.244], [0.948, 4.36, 15.249], [-9.284, 6.696, 15.235], [3.478, 5.552, 15.232], [-0.237, 7.279, 15.296], [-5.557, 4.922, 15.297], [-2.882, 6.096, 15.293], [-8.67, 8.839, 16.793], [-3.506, 3.972, 16.752], [-2.279, 8.228, 16.745], [0.336, 2.18, 16.813], [-6.149, 10.065, 16.797], [-4.839, 7.022, 16.758], [-0.944, 5.179, 16.794], [1.637, 6.407, 16.836], [-7.438, 5.816, 16.813], [-6.756, 7.922, 18.358], [3.517, 5.51, 18.44], [-2.889, 6.103, 18.314], [-4.209, 9.118, 18.328], [-9.333, 6.708, 18.422], [0.974, 4.297, 18.4], [-0.329, 7.326, 18.324], [-5.455, 4.892, 18.303], [-1.599, 3.099, 18.375], [-7.371, 5.76, 19.905], [-8.656, 8.809, 19.966], [-3.548, 4.023, 19.884], [-4.818, 6.99, 19.875], [-6.092, 9.991, 19.957], [0.297, 2.209, 19.979], [-0.974, 5.235, 19.922], [-2.254, 8.226, 19.848], [1.567, 6.459, 19.958], [-6.702, 7.821, 21.493], [3.474, 5.494, 21.492], [-2.914, 6.159, 21.457], [-4.109, 9.046, 21.465], [-9.284, 6.677, 21.479], [0.952, 4.344, 21.512], [-0.383, 7.403, 21.488], [-5.449, 4.876, 21.489], [-1.663, 3.153, 21.498]]}}, {"contact_face": "(001)", "contact_strains_percent": [5.3, -0.7], "area_angstrom2": 104.6, "formula": "Au62Cu50Si129", "electron_barrier_eV": 0.63, "hole_barrier_eV": 0.49, "interface_energy_J_per_m2": 0.79, "rough_electron_barriers_at_the_semiconductors_upper_and_lower_faces_from_the_field_in_its_middle_eV": [0.69, 0.57], "k_mesh": [4, 2, 1], "largest_force_eV_per_angstrom": 0.041, "relaxation_settled": true, "thickest_mixed_layer_angstrom": 2.5, "contact_atoms": 112, "contact_atoms_over_3.6_angstrom_from_the_semiconductors": 79, "structure_from_the_learned_potential": {"lattice_angstrom": [[-7.693, 5.44, 0.0], [-3.846, -10.879, 0.0], [-3.072, 0.947, 40.818]], "species": ["Cu", "Cu", "Cu", "Cu", "Cu", "Cu", "Cu", "Cu", "Cu", "Cu", "Cu", "Cu", "Au", "Au", "Au", "Au", "Au", "Au", "Au", "Au", "Au", "Au", "Au", "Au", "Cu", "Cu", "Si", "Si", "Si", "Si", "Si", "Si", "Si", "Si", "Si", "Si", "Si", "Si", "Si", "Si", "Si", "Si", "Si", "Si", "Si", "Si", "Si", "Si", "Si", "Si", "Si", "Si", "Si", "Si", "Si", "Si", "Si", "Si", "Si", "Si", "Si", "Si", "Si", "Si", "Si", "Si", "Si", "Si", "Si", "Si", "Si", "Si", "Si", "Si", "Si", "Si", "Si", "Si", "Si", "Si", "Si", "Si", "Si", "Si", "Si", "Si", "Si", "Si", "Si", "Si", "Si", "Si", "Si", "Si", "Si", "Si", "Si", "Si", "Si", "Si", "Si", "Si", "Si", "Si", "Si", "Si", "Si", "Si", "Si", "Si", "Si", "Si", "Si", "Si", "Si", "Si", "Si", "Si", "Si", "Si", "Si", "Si", "Si", "Si", "Si", "Si", "Si", "Si", "Si", "Si", "Si", "Si", "Si", "Si", "Si", "Si", "Si", "Si", "Si", "Si", "Si", "Si", "Si", "Si", "Si", "Si", "Si", "Si", "Au", "Si", "Si", "Si", "Si", "Au", "Si", "Au", "Si", "Au", "Au", "Au", "Au", "Au", "Au", "Au", "Au", "Au", "Au", "Au", "Si", "Cu", "Cu", "Cu", "Cu", "Cu", "Cu", "Cu", "Cu", "Cu", "Cu", "Cu", "Cu", "Au", "Au", "Au", "Au", "Au", "Au", "Au", "Au", "Au", "Au", "Au", "Au", "Cu", "Cu", "Cu", "Cu", "Cu", "Cu", "Cu", "Cu", "Cu", "Cu", "Cu", "Cu", "Au", "Au", "Au", "Au", "Au", "Au", "Au", "Au", "Au", "Au", "Au", "Au", "Cu", "Cu", "Cu", "Cu", "Cu", "Cu", "Cu", "Cu", "Cu", "Cu", "Cu", "Cu", "Au", "Au", "Au", "Au", "Au", "Au", "Au", "Au", "Au", "Au", "Au", "Au"], "cartesian_positions_angstrom": [[-4.812, -4.75, -15.458], [-7.732, -3.945, -15.476], [-9.501, -0.128, -15.478], [-10.57, -3.042, -15.41], [-6.665, -1.027, -15.408], [-8.588, 2.365, -15.364], [-8.653, -6.445, -15.358], [-5.813, 1.478, -15.345], [-7.574, 5.332, -15.35], [-5.87, -7.427, -15.324], [-3.739, -2.052, -15.327], [-2.88, 0.696, -15.301], [-8.623, -2.034, -13.94], [-5.789, -2.995, -13.899], [-3.779, -6.499, -13.914], [-6.704, 3.404, -13.8], [-4.0, 2.483, -13.686], [-1.715, -1.101, -13.721], [-4.765, -0.31, -13.612], [-4.805, -9.183, -13.636], [-2.664, -3.917, -13.591], [-6.91, -5.575, -13.568], [-9.693, -4.63, -13.403], [-7.564, 0.565, -13.401], [-4.78, -4.747, -12.178], [-2.847, 0.679, -12.127], [-9.571, -2.813, -11.632], [-7.711, -1.25, -11.629], [-5.677, 2.814, -11.566], [-7.768, 4.009, -11.577], [-1.996, -2.816, -11.524], [-7.604, -6.682, -11.513], [-5.783, -2.597, -11.469], [-3.807, -6.902, -11.484], [-5.773, -8.148, -11.432], [-3.822, -1.347, -11.419], [-5.767, 1.379, -9.681], [-7.677, 5.435, -9.683], [-9.597, -4.082, -9.646], [-7.694, 0.019, -9.644], [-5.754, -4.072, -9.618], [-3.838, -5.435, -9.622], [-1.924, -4.101, -9.579], [-7.672, -5.4, -9.568], [-1.904, 1.334, -9.562], [-3.845, 0.045, -9.55], [-5.771, 2.722, -7.724], [-9.614, -2.714, -7.715], [-7.68, 4.089, -7.727], [-7.682, -1.357, -7.718], [-5.753, -2.708, -7.685], [-1.912, -2.709, -7.684], [-3.848, -6.802, -7.689], [-7.69, -6.803, -7.682], [-5.766, -8.151, -7.662], [-3.836, -1.358, -7.659], [-5.767, -4.083, -5.77], [-5.773, 1.367, -5.783], [-1.912, -4.077, -5.768], [-5.762, -9.526, -5.757], [-9.614, -4.072, -5.78], [-3.848, 0.011, -5.753], [-7.695, -5.438, -5.765], [0.008, -0.003, -5.782], [-3.839, -5.434, -5.769], [-7.689, -0.006, -5.779], [-3.846, -1.36, -3.846], [-7.693, -6.8, -3.846], [-7.693, 4.08, -3.846], [-3.846, -6.8, -3.846], [-7.693, -1.36, -3.846], [-5.77, -8.159, -3.846], [-5.77, -2.72, -3.846], [-9.616, -2.72, -3.846], [-1.923, -2.72, -3.846], [-5.77, 2.72, -3.846], [-5.77, -9.519, -1.923], [-5.77, -4.08, -1.923], [-9.616, -4.08, -1.923], [-1.923, -4.08, -1.923], [-5.77, 1.36, -1.923], [-3.846, -5.44, -1.923], [-3.846, 0.0, -1.923], [-7.693, 0.0, -1.923], [0.0, 0.0, -1.923], [-7.693, -5.44, -1.923], [-3.846, -6.8, 0.0], [-3.846, -1.36, 0.0], [-7.693, -1.36, 0.0], [-7.693, 4.08, 0.0], [-7.693, -6.8, 0.0], [-1.923, -2.72, 0.0], [-5.77, -8.159, 0.0], [-5.77, 2.72, 0.0], [-9.616, -2.72, 0.0], [-5.77, -2.72, 0.0], [-1.923, -4.08, 1.923], [-5.77, -9.519, 1.923], [-5.77, 1.36, 1.923], [-9.616, -4.08, 1.923], [-5.77, -4.08, 1.923], [0.0, 0.0, 1.923], [-3.846, -5.44, 1.923], [-7.693, -5.44, 1.923], [-7.693, 0.0, 1.923], [-3.846, 0.0, 1.923], [-7.693, 4.08, 3.846], [-3.846, -6.8, 3.846], [-7.693, -6.8, 3.846], [-7.693, -1.36, 3.846], [-3.846, -1.36, 3.846], [-9.616, -2.72, 3.846], [-1.923, -2.72, 3.846], [-5.77, -2.72, 3.846], [-5.77, 2.72, 3.846], [-5.77, -8.159, 3.846], [-9.624, -4.092, 5.764], [-1.92, -4.075, 5.76], [-5.77, -4.09, 5.767], [-5.778, 1.362, 5.767], [-5.775, -9.53, 5.766], [-7.696, -0.004, 5.77], [-0.005, -0.016, 5.81], [-3.861, -0.004, 5.777], [-7.696, -5.446, 5.778], [-3.842, -5.437, 5.762], [-1.932, -2.719, 7.683], [-3.855, -6.808, 7.675], [-7.694, -1.382, 7.682], [-5.777, -2.732, 7.692], [-5.777, -8.159, 7.68], [-5.777, 2.701, 7.705], [-9.621, -2.724, 7.68], [-7.709, -6.81, 7.706], [-3.858, -1.366, 7.71], [-7.693, 4.068, 7.774], [-7.695, 0.02, 9.567], [-1.913, -4.074, 9.587], [-3.841, -5.412, 9.588], [-1.934, 1.326, 9.572], [-3.856, 0.022, 9.622], [-5.808, -4.09, 9.644], [-9.611, -4.077, 9.612], [-7.73, -5.473, 9.657], [-5.774, 1.395, 9.659], [-11.54, -5.427, 9.734], [-3.91, -6.919, 11.426], [-5.749, -2.505, 11.474], [-1.697, -2.651, 11.452], [-5.846, -8.245, 11.492], [-9.612, -2.751, 11.558], [-3.759, -1.262, 11.595], [-7.756, -6.865, 11.596], [-6.122, 2.786, 11.593], [-7.723, -1.174, 11.607], [-4.94, -4.748, 12.201], [-7.697, 4.812, 12.087], [-7.698, 0.738, 13.301], [-9.942, -4.552, 13.286], [-2.076, -0.986, 13.572], [-4.917, -0.196, 13.605], [-5.076, -9.201, 13.622], [-7.219, -5.574, 13.64], [-4.121, 2.524, 13.769], [-8.761, -1.959, 13.852], [-2.881, -3.814, 13.881], [-3.833, -6.569, 13.936], [-6.056, -2.886, 13.958], [-6.82, 3.311, 13.926], [-7.716, 5.178, 15.216], [-9.044, -6.432, 15.312], [-8.596, 2.513, 15.279], [-6.035, 1.575, 15.356], [-5.969, -7.397, 15.315], [-6.911, -0.898, 15.416], [-3.972, -1.938, 15.359], [-3.074, 0.701, 15.351], [-2.961, -8.499, 15.403], [-4.998, -4.746, 15.397], [-8.039, -3.876, 15.457], [-1.875, -5.552, 15.473], [-5.944, -2.877, 16.985], [-3.018, -3.78, 17.02], [-7.836, 0.771, 17.215], [-6.924, -5.642, 17.005], [-3.977, -6.557, 16.976], [-8.809, -1.986, 17.127], [-4.028, 2.558, 16.975], [-4.958, -9.287, 16.925], [-9.817, -4.743, 17.194], [-4.948, -0.162, 17.066], [-2.023, -1.104, 16.949], [-6.894, 3.449, 17.159], [-4.962, -4.721, 18.651], [-2.151, -5.604, 18.749], [-6.846, -1.116, 18.746], [-5.908, -7.468, 18.661], [-3.113, -8.32, 18.75], [-7.805, -3.823, 18.725], [-2.994, 0.739, 18.674], [-0.253, -0.157, 18.768], [-8.758, -6.565, 18.76], [-3.982, -1.995, 18.692], [-1.193, -2.845, 18.781], [-5.848, 1.649, 18.763], [-5.9, -2.92, 20.397], [-3.076, -3.793, 20.439], [-7.846, 0.731, 20.38], [-6.866, -5.63, 20.386], [-4.039, -6.508, 20.41], [-8.799, -2.002, 20.38], [-3.959, 2.523, 20.423], [-4.988, -9.228, 20.456], [-9.775, -4.714, 20.387], [-4.946, -0.185, 20.391], [-2.125, -1.06, 20.448], [-6.881, 3.447, 20.394], [-5.01, -4.724, 22.116], [-2.056, -5.643, 22.048], [-6.869, -1.077, 22.059], [-5.957, -7.396, 22.116], [-3.009, -8.317, 22.063], [-7.842, -3.815, 22.082], [-3.099, 0.718, 22.136], [-0.157, -0.218, 22.07], [-8.808, -6.539, 22.065], [-4.031, -1.953, 22.115], [-1.085, -2.885, 22.067], [-5.918, 1.628, 22.084], [-5.943, -2.87, 23.753], [-3.006, -3.805, 23.661], [-7.805, 0.722, 23.755], [-6.911, -5.639, 23.814], [-3.989, -6.528, 23.758], [-8.801, -1.963, 23.771], [-4.069, 2.559, 23.8], [-4.979, -9.254, 23.668], [-9.781, -4.735, 23.709], [-4.948, -0.17, 23.85], [-2.075, -1.092, 23.818], [-6.923, 3.443, 23.81]]}, "structure_relaxed_in_r2scan": {"lattice_angstrom": [[-7.693, 5.44, 0.0], [-3.846, -10.879, 0.0], [-3.071, 0.944, 40.828]], "species": ["Cu", "Cu", "Cu", "Cu", "Cu", "Cu", "Cu", "Cu", "Cu", "Cu", "Cu", "Cu", "Au", "Au", "Au", "Au", "Au", "Au", "Au", "Au", "Au", "Au", "Au", "Au", "Cu", "Cu", "Si", "Si", "Si", "Si", "Si", "Si", "Si", "Si", "Si", "Si", "Si", "Si", "Si", "Si", "Si", "Si", "Si", "Si", "Si", "Si", "Si", "Si", "Si", "Si", "Si", "Si", "Si", "Si", "Si", "Si", "Si", "Si", "Si", "Si", "Si", "Si", "Si", "Si", "Si", "Si", "Si", "Si", "Si", "Si", "Si", "Si", "Si", "Si", "Si", "Si", "Si", "Si", "Si", "Si", "Si", "Si", "Si", "Si", "Si", "Si", "Si", "Si", "Si", "Si", "Si", "Si", "Si", "Si", "Si", "Si", "Si", "Si", "Si", "Si", "Si", "Si", "Si", "Si", "Si", "Si", "Si", "Si", "Si", "Si", "Si", "Si", "Si", "Si", "Si", "Si", "Si", "Si", "Si", "Si", "Si", "Si", "Si", "Si", "Si", "Si", "Si", "Si", "Si", "Si", "Si", "Si", "Si", "Si", "Si", "Si", "Si", "Si", "Si", "Si", "Si", "Si", "Si", "Si", "Si", "Si", "Si", "Si", "Au", "Si", "Si", "Si", "Si", "Au", "Si", "Au", "Si", "Au", "Au", "Au", "Au", "Au", "Au", "Au", "Au", "Au", "Au", "Au", "Si", "Cu", "Cu", "Cu", "Cu", "Cu", "Cu", "Cu", "Cu", "Cu", "Cu", "Cu", "Cu", "Au", "Au", "Au", "Au", "Au", "Au", "Au", "Au", "Au", "Au", "Au", "Au", "Cu", "Cu", "Cu", "Cu", "Cu", "Cu", "Cu", "Cu", "Cu", "Cu", "Cu", "Cu", "Au", "Au", "Au", "Au", "Au", "Au", "Au", "Au", "Au", "Au", "Au", "Au", "Cu", "Cu", "Cu", "Cu", "Cu", "Cu", "Cu", "Cu", "Cu", "Cu", "Cu", "Cu", "Au", "Au", "Au", "Au", "Au", "Au", "Au", "Au", "Au", "Au", "Au", "Au"], "cartesian_positions_angstrom": [[-4.843, -4.75, -15.441], [-7.727, -3.953, -15.493], [-9.492, -0.119, -15.495], [-10.541, -3.048, -15.44], [-6.67, -1.015, -15.428], [-8.579, 2.344, -15.392], [-8.652, -6.416, -15.38], [-5.828, 1.467, -15.354], [-7.537, 5.344, -15.361], [-5.914, -7.388, -15.314], [-3.738, -2.056, -15.32], [-2.903, 0.697, -15.306], [-8.618, -2.029, -13.967], [-5.812, -2.987, -13.89], [-3.759, -6.498, -13.924], [-6.7, 3.407, -13.806], [-4.03, 2.491, -13.714], [-1.688, -1.112, -13.76], [-4.76, -0.329, -13.623], [-4.829, -9.158, -13.684], [-2.627, -3.924, -13.575], [-6.965, -5.55, -13.529], [-9.738, -4.606, -13.379], [-7.53, 0.549, -13.376], [-4.781, -4.751, -12.21], [-2.842, 0.675, -12.207], [-9.576, -2.805, -11.625], [-7.716, -1.273, -11.621], [-5.682, 2.81, -11.55], [-7.769, 3.994, -11.564], [-2.016, -2.791, -11.517], [-7.585, -6.725, -11.498], [-5.773, -2.601, -11.473], [-3.819, -6.905, -11.5], [-5.756, -8.187, -11.445], [-3.834, -1.319, -11.426], [-5.767, 1.372, -9.677], [-7.68, 5.431, -9.685], [-9.598, -4.086, -9.64], [-7.699, 0.015, -9.64], [-5.75, -4.061, -9.61], [-3.848, -5.456, -9.62], [-1.938, -4.109, -9.585], [-7.664, -5.4, -9.574], [-1.904, 1.333, -9.544], [-3.845, 0.037, -9.531], [-5.771, 2.72, -7.731], [-9.614, -2.718, -7.714], [-7.684, 4.084, -7.734], [-7.686, -1.36, -7.716], [-5.758, -2.71, -7.675], [-1.918, -2.712, -7.69], [-3.846, -6.803, -7.681], [-7.688, -6.804, -7.687], [-5.761, -8.152, -7.655], [-3.843, -1.361, -7.648], [-5.77, -4.086, -5.765], [-5.772, 1.368, -5.786], [-1.913, -4.078, -5.77], [-5.762, -9.528, -5.754], [-9.616, -4.075, -5.779], [-3.848, 0.013, -5.75], [-7.696, -5.439, -5.767], [0.007, -0.006, -5.787], [-3.839, -5.432, -5.767], [-7.688, -0.004, -5.78], [-3.846, -1.36, -3.846], [-7.693, -6.8, -3.846], [-7.693, 4.08, -3.846], [-3.846, -6.8, -3.846], [-7.693, -1.36, -3.846], [-5.77, -8.159, -3.846], [-5.77, -2.72, -3.846], [-9.616, -2.72, -3.846], [-1.923, -2.72, -3.846], [-5.77, 2.72, -3.846], [-5.77, -9.519, -1.923], [-5.77, -4.08, -1.923], [-9.616, -4.08, -1.923], [-1.923, -4.08, -1.923], [-5.77, 1.36, -1.923], [-3.846, -5.44, -1.923], [-3.846, 0.0, -1.923], [-7.693, 0.0, -1.923], [0.0, 0.0, -1.923], [-7.693, -5.44, -1.923], [-3.846, -6.8, 0.0], [-3.846, -1.36, 0.0], [-7.693, -1.36, 0.0], [-7.693, 4.08, 0.0], [-7.693, -6.8, 0.0], [-1.923, -2.72, 0.0], [-5.77, -8.159, 0.0], [-5.77, 2.72, 0.0], [-9.616, -2.72, 0.0], [-5.77, -2.72, 0.0], [-1.923, -4.08, 1.923], [-5.77, -9.519, 1.923], [-5.77, 1.36, 1.923], [-9.616, -4.08, 1.923], [-5.77, -4.08, 1.923], [0.0, 0.0, 1.923], [-3.846, -5.44, 1.923], [-7.693, -5.44, 1.923], [-7.693, 0.0, 1.923], [-3.846, 0.0, 1.923], [-7.693, 4.08, 3.846], [-3.846, -6.8, 3.846], [-7.693, -6.8, 3.846], [-7.693, -1.36, 3.846], [-3.846, -1.36, 3.846], [-9.616, -2.72, 3.846], [-1.923, -2.72, 3.846], [-5.77, -2.72, 3.846], [-5.77, 2.72, 3.846], [-5.77, -8.159, 3.846], [-9.624, -4.092, 5.765], [-1.919, -4.074, 5.766], [-5.771, -4.09, 5.763], [-5.774, 1.364, 5.771], [-5.771, -9.529, 5.773], [-7.693, -0.001, 5.767], [-0.003, -0.017, 5.81], [-3.858, -0.002, 5.779], [-7.695, -5.444, 5.777], [-3.842, -5.434, 5.757], [-1.933, -2.713, 7.688], [-3.844, -6.807, 7.664], [-7.692, -1.382, 7.677], [-5.777, -2.731, 7.679], [-5.768, -8.156, 7.687], [-5.767, 2.706, 7.705], [-9.618, -2.728, 7.68], [-7.698, -6.806, 7.708], [-3.862, -1.364, 7.711], [-7.689, 4.068, 7.773], [-7.688, 0.018, 9.558], [-1.913, -4.083, 9.58], [-3.839, -5.422, 9.572], [-1.923, 1.323, 9.583], [-3.854, 0.026, 9.623], [-5.794, -4.082, 9.632], [-9.608, -4.083, 9.609], [-7.715, -5.469, 9.657], [-5.779, 1.395, 9.649], [-11.531, -5.444, 9.731], [-3.909, -6.886, 11.436], [-5.749, -2.52, 11.467], [-1.711, -2.691, 11.469], [-5.828, -8.217, 11.483], [-9.616, -2.724, 11.538], [-3.766, -1.272, 11.589], [-7.742, -6.86, 11.594], [-6.108, 2.779, 11.6], [-7.716, -1.174, 11.597], [-4.913, -4.732, 12.254], [-7.66, 4.79, 12.094], [-7.678, 0.751, 13.263], [-9.989, -4.514, 13.246], [-2.08, -0.955, 13.529], [-4.915, -0.182, 13.6], [-5.124, -9.164, 13.63], [-7.231, -5.527, 13.621], [-4.159, 2.576, 13.808], [-8.755, -1.957, 13.838], [-2.888, -3.805, 13.918], [-3.808, -6.58, 13.955], [-6.067, -2.872, 13.966], [-6.794, 3.283, 13.941], [-7.7, 5.168, 15.192], [-9.054, -6.389, 15.342], [-8.571, 2.503, 15.282], [-6.049, 1.557, 15.386], [-5.986, -7.356, 15.313], [-6.936, -0.88, 15.427], [-3.968, -1.9, 15.344], [-3.093, 0.709, 15.34], [-2.913, -8.514, 15.409], [-5.039, -4.765, 15.383], [-8.074, -3.87, 15.472], [-1.811, -5.541, 15.462], [-5.94, -2.876, 16.961], [-3.034, -3.778, 16.962], [-7.836, 0.773, 17.261], [-6.932, -5.633, 17.016], [-3.97, -6.556, 16.946], [-8.82, -1.976, 17.164], [-4.023, 2.56, 16.964], [-4.95, -9.284, 16.867], [-9.829, -4.733, 17.244], [-4.946, -0.167, 17.072], [-2.015, -1.095, 16.915], [-6.905, 3.457, 17.199], [-4.937, -4.713, 18.649], [-2.184, -5.575, 18.745], [-6.831, -1.139, 18.746], [-5.894, -7.482, 18.648], [-3.158, -8.308, 18.76], [-7.783, -3.815, 18.719], [-2.966, 0.739, 18.658], [-0.296, -0.138, 18.773], [-8.739, -6.57, 18.757], [-3.962, -2.01, 18.683], [-1.244, -2.83, 18.772], [-5.824, 1.654, 18.755], [-5.888, -2.923, 20.4], [-3.078, -3.789, 20.482], [-7.845, 0.73, 20.35], [-6.862, -5.632, 20.375], [-4.05, -6.495, 20.42], [-8.804, -1.997, 20.364], [-3.953, 2.519, 20.424], [-5.007, -9.221, 20.487], [-9.777, -4.712, 20.378], [-4.934, -0.184, 20.366], [-2.134, -1.058, 20.475], [-6.886, 3.445, 20.355], [-5.035, -4.722, 22.138], [-2.039, -5.654, 22.048], [-6.862, -1.064, 22.05], [-5.97, -7.376, 22.131], [-2.998, -8.311, 22.053], [-7.838, -3.813, 22.06], [-3.126, 0.72, 22.155], [-0.14, -0.239, 22.06], [-8.811, -6.553, 22.056], [-4.06, -1.933, 22.132], [-1.054, -2.886, 22.06], [-5.918, 1.628, 22.078], [-5.968, -2.867, 23.772], [-2.998, -3.806, 23.64], [-7.801, 0.718, 23.76], [-6.933, -5.634, 23.84], [-3.978, -6.529, 23.756], [-8.792, -1.969, 23.778], [-4.084, 2.567, 23.837], [-4.969, -9.256, 23.636], [-9.772, -4.735, 23.686], [-4.949, -0.163, 23.885], [-2.067, -1.095, 23.814], [-6.926, 3.441, 23.82]]}}], "notes_on_the_results": {"notes": ["in 1 of its 4 cells the two crystals have mixed, so the interface isn't abrupt: the barrier there is that of the mixed layer found, and not of the contact's own crystal and face, and the interface energy includes the heat of that reaction, as far as this thin cell and short search let it go"]}, "run_times": ["structure search with the learned potential PET-MAD, 8 runs (134 to 241 atoms): 566 to 1,139 s each on 16 vCPUs (AMD EPYC, Intel Xeon).", "r²SCAN relaxation in our DFT code, 4 runs (186 to 241 atoms): 303 to 680 s each on 16 vCPUs (AMD EPYC, Intel Xeon).", "r²SCAN single point in our DFT code (226 atoms): 379 s on 60 vCPUs (AMD EPYC).", "r²SCAN single point in our DFT code, 2 runs (186 to 241 atoms): 238 to 252 s each on 60 vCPUs (AMD EPYC).", "r²SCAN single point in our DFT code (186 atoms): 235 s on 16 vCPUs (AMD EPYC)."]}